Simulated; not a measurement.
{"what": "the C 1s, O 1s, Ga 2p and Zn 2p XPS lines at a defect", "defect": "C in place of O", "passivant": "H", "place": "1.8 Å into the amorphous InGa₃Zn₂O₈ from interface 1, amorphous InGa₃Zn₂O₈ under amorphous Al₂O₃", "stack": "amorphous Al₂O₃ on amorphous InGa₃Zn₂O₈", "model": "The clean cell has 270 atoms and is 11.0 × 11.0 Å in the plane. It repeats 14 Å of amorphous InGa₃Zn₂O₈ and 11 Å of amorphous Al₂O₃, with no vacuum. The periodic stack has 14 Å of amorphous InGa₃Zn₂O₈ and 11 Å of amorphous Al₂O₃, with two abrupt interfaces and no hydrogen. Both glasses were melted and quenched together, with walls to keep their cations from mixing, on the learned potential NEP89, and then annealed on the learned potential PET-MAD, while a restraint kept the layers from polarising along the normal. This one was chosen from 8 that r²SCAN relaxed, by their energies, gaps, built-in fields and odd coordinations. It was quenched as InGaZnO₄, and Ga then replaced half of the In, evenly in depth and on the sites with fewer neighbours. r²SCAN aged it by keeping whichever of 1022 local disturbances lowered it, and relaxed its atoms and its period at a fixed area. The glass rearranged on that replacement, with atoms moving by up to 2.2 Å, so a site may have other neighbours than in the InGaZnO₄ stack. It is one model of many possible local structures.", "method": "XPS binding energies by ΔSCF in VASP 6.6.1, with plane waves to 420 eV and PAW potentials, in the screened hybrid HSE06, the meta-GGA r²SCAN and the GGA PBEsol, each self-consistent. A binding energy is the total energy with one core electron taken from one atom, less the ground state's, with the atoms held. The valence electrons relax about the hole. The hole is spherical and has no spin, and the other core electrons are frozen, so there are no multiplets, spin–orbit splittings, satellites or widths. The structures were relaxed beforehand in our DFT code's HSE06. The runs have the one k-point (¼, ¼, ¼). The electron leaves the cell, and the hole's periodic images are removed by this study's own solution of Komsa and Pasquarello's model, with the layers' calculated optical permittivities. That leaves a lone hole at its nearest interface, with the thick layer on each side going on for ever, and with any layer of under 8.5 Å between them as it is. No layer has free carriers. The defect has the lowest form that a search found near its site, from starts that were built by rule or proposed by learned potentials. It's named as it was built, and its bonds show what it became. Only a few of the added and near atoms have a hole. Most near ones were picked for a bond to an added atom or for the largest change of their potential in our DFT code, so they aren't typical. Each charge has the spin that a search for lower electronic states found in our DFT code, and keeps it with the hole. Of the charges that stayed at the defect, those given are up to three that HSE06 has lowest as the Fermi level crosses the upper half of the gap of amorphous InGa₃Zn₂O₈, with the one at its top, and the neutral one of a bare O vacancy. None under −4 was tried, and those over +4 only for some impurities and added protons. The defect's own images are removed by that model too, with static permittivities, and its cell is lined up with the clean stack at the far atoms. The PAW files are Al_GW, C, Ga_d, H, In_d, O and Zn. VASP's warning from BRMIX comes once, as a charged cell's run starts from neutral atoms' densities, and is harmless there. Where mixing didn't settle, a run went on by direct minimisation, and any error from FEXCP is that first try's.", "known_errors": "Against measurements, this study's HSE06 values (r²SCAN's at metals) were off on average by 0.32 eV (28.4%) in 55 shifts of atoms at interfaces or defects (with the right sign in 50 of the 51 of 0.3 eV or more), 0.33 eV (12.1%) in 16 shifts between layers (with the right sign in 16 of the 16 of 0.3 eV or more) and 0.42 eV (42% of a typical shift of 1 eV) in 38 lines counted from another element's or from a metal's Fermi level. Our marks are 25% with nine right signs in ten for each of the first two groups, and 0.5 eV for the third. By those, the first misses. Without GeO₂'s values, whose miss led us to change Ge's PAW file, the first group was 0.29 eV (26.6%) off, and the first misses. 49 more measured values have no calculated one. A measured peak's assignment to a bonding is itself often inferred, and some were measured on another shell, as Ga's and Ge's 3d. Of the shifts in the first two groups, O's 12 were 0.50 eV (32.1%) off; Ga's 6 were 0.39 eV (55%) off, too small. As a test of the frozen core, HSE06's shifts between gas molecules were set against all-electron ΔSCF in PySCF: C 1s was, on average over 6 shifts, 0.09 eV (2%) off, mostly too large; O 1s was, on average over 15 shifts, 0.02 eV (1%) off; Ga 2p was, on average over 2 shifts, 0.08 eV (5%) too large; Zn 2p was, on average over 2 shifts, 0.07 eV (5%) too small. In r²SCAN, a cell of twice the area moved six shifts in three clean stacks by up to 0.04 eV (4% of a shift of 1 eV), and a 4 × 4 mesh of k-points by up to 0.01. A shift between two layers includes this model's interface dipole. Its error can only be judged from the band offsets, which have the functional's own error too. Over this study's defects the size checks average 0.02, 0.03 and 0.07 eV at charges 0, ±1 and ±2 (about 9, 3 and 6% of the initial-state changes), though far-reaching forms have none. At ±3 and ±4, where few have one, the correction for the defect's images averages 0.4 eV (25%). No higher charge has one, so those are the least sure. ", "notes": ["With the defect in charge +7, O117 lies 2.3 Å from its own site in the clean stack; Ga8 lies 2.7 Å from its own site in the clean stack; C271 lies 2.7 Å from the site of O253, on which it was put; 56 bonds beyond the defect's own atoms have formed or broken, so the changes include a rearrangement of the stack; the far atoms' levels scatter by up to 0.26 eV about the model of its charge (26% of a shift of 1 eV), so the correction and line-up that all its values share are less sure.", "Its lines weren't calculated.", "No value is given where a run didn't converge or gave no result. That is so in HSE06 for C271 in charge +7.", "No value is given where the hole pulls an empty level under the filled ones, and draws electrons into it, which sudden photoemission need not do. That is so in r²SCAN and PBEsol for C271 in charge +7."], "conventions": "A shift is positive where the binding energy is higher, and counts from a layer's mean line in the clean stack: O 1s, Ga 2p and Zn 2p from that of the amorphous InGa₃Zn₂O₈ and O 1s from that of the amorphous Al₂O₃. A mean line is that of the layer's regular inner atoms, with their mean initial state and the mean screening of up to three of them. A shift's initial-state part is that of the core's Kohn–Sham level in the ground state, and its final-state part is the rest, which comes from how the hole is screened. Where both layers have an element, each atom's shift counts from the layer in which it lies. No shift between the two layers is given, since this model's interface dipole is probably far from a real stack's. Each binding energy is calculated as a difference from the same line in a gas, and put on an absolute scale by the measured C 1s at 290.91 eV in CH₄ (as given in Huang, J. Chem. Theory Comput., 20, 7990, 2024), O 1s at 539.9 eV in H₂O (as given in Huang, J. Chem. Theory Comput., 20, 7990, 2024) and Zn 2p₃/₂ at 1029.1 eV in Zn (as given in J. Chem. Phys., 68, 696, 1978). A shift uses no measured value. The valence edge of amorphous InGa₃Zn₂O₈ is its bulk's, at the layer's middle in the clean stack, in each functional's own bands, and a crystal's includes spin–orbit coupling. Its distance from this cell's last filled level is our DFT code's, with r²SCAN's for PBEsol. A measurement from the Fermi level is higher by that level's height over the edge. An IAO charge is an atom's charge in our DFT code's intrinsic atomic orbitals, in HSE06, without the hole. Atoms keep their numbers in the clean stack. A depth counts from the plane that divides two layers, which an interface's own atoms can lie on either side of. Interface 1 is amorphous InGa₃Zn₂O₈ under amorphous Al₂O₃. Interface 2 is amorphous InGa₃Zn₂O₈ over amorphous Al₂O₃. Added atoms follow the last. A change is an atom's binding energy with the defect, less its own in the clean stack. Places in Å count from the defect's centre, with z across the layers. In the model of the images the defect is three Gaussian charges of either sign, at that centre and 4 Å above and below it, which add up to its own and are fitted to the far atoms' levels.", "mean_lines_of_the_clean_stack": [{"line": "Ga 2p", "layer": "amorphous InGa₃Zn₂O₈", "inner_atoms": 18, "of_which_a_hole_counts_in_the_mean": 3, "shift_eV": "the zero", "Ga 2p binding energy from the valence edge of amorphous InGa₃Zn₂O₈, less that of gaseous GaCl₃ from the vacuum, eV": {"HSE06": -11.05, "r²SCAN": -10.27, "PBEsol": -10.0}, "standard_deviation_of_their_initial_state_shifts_in_PBEsol_eV": 0.25, "slope_of_the_layer's_initial_state_shifts_along_z_in_PBEsol_eV_per_nm": 0.11, "part of the line that is screening by the other layers, in the continuum model, eV": 0.03}, {"line": "Zn 2p", "layer": "amorphous InGa₃Zn₂O₈", "inner_atoms": 12, "of_which_a_hole_counts_in_the_mean": 3, "shift_eV": "the zero", "Zn 2p₃/₂ binding energy from the valence edge of amorphous InGa₃Zn₂O₈, eV": {"HSE06": 1019.13, "r²SCAN": 1019.85, "PBEsol": 1019.98}, "standard_deviation_of_their_initial_state_shifts_in_PBEsol_eV": 0.38, "slope_of_the_layer's_initial_state_shifts_along_z_in_PBEsol_eV_per_nm": 0.11, "part of the line that is screening by the other layers, in the continuum model, eV": 0.04}, {"line": "O 1s", "layer": "amorphous InGa₃Zn₂O₈", "inner_atoms": 45, "of_which_a_hole_counts_in_the_mean": 3, "shift_eV": "the zero", "O 1s binding energy from the valence edge of amorphous InGa₃Zn₂O₈, eV": {"HSE06": 528.02, "r²SCAN": 528.86, "PBEsol": 529.22}, "standard_deviation_of_their_initial_state_shifts_in_PBEsol_eV": 0.39, "slope_of_the_layer's_initial_state_shifts_along_z_in_PBEsol_eV_per_nm": 0.11, "part of the line that is screening by the other layers, in the continuum model, eV": 0.03}, {"line": "O 1s", "layer": "amorphous Al₂O₃", "inner_atoms": 39, "of_which_a_hole_counts_in_the_mean": 3, "shift_eV": "the zero", "standard_deviation_of_their_initial_state_shifts_in_PBEsol_eV": 0.45, "slope_of_the_layer's_initial_state_shifts_along_z_in_PBEsol_eV_per_nm": -0.11, "part of the line that is screening by the other layers, in the continuum model, eV": -0.04}], "the_same_atoms_in_the_clean_stack": [{"atom": "O117", "place": "1.1 Å into the amorphous InGa₃Zn₂O₈ from interface 1", "bonds_angstrom": {"Ga8": 1.839, "Ga25": 1.956, "In31": 2.227}, "bond_angles_degrees": [106, 108, 116], "iao_charge": -0.8, "O 1s shift, eV": {"HSE06": -0.4, "r²SCAN": -0.39, "PBEsol": -0.38}, "parts_of_PBEsol's_shift_eV": {"initial_state": -0.36, "final_state": -0.02}}, {"atom": "Ga8", "place": "1.1 Å into the amorphous InGa₃Zn₂O₈ from interface 1", "bonds_angstrom": {"O204": 1.797, "O117": 1.839, "O83": 1.872, "O253": 1.888}, "iao_charge": 1.05, "Ga 2p shift, eV": {"HSE06": -0.44, "r²SCAN": -0.41, "PBEsol": -0.39}, "parts_of_PBEsol's_shift_eV": {"initial_state": -0.47, "final_state": 0.08}}, {"atom": "Zn44", "place": "1.4 Å into the amorphous InGa₃Zn₂O₈ from interface 1", "bonds_angstrom": {"O193": 1.916, "O74": 1.933, "O83": 1.968, "O253": 2.271}, "iao_charge": 1.52, "Zn 2p shift, eV": {"HSE06": 0.37, "r²SCAN": 0.35, "PBEsol": 0.34}, "parts_of_PBEsol's_shift_eV": {"initial_state": 0.24, "final_state": 0.1}}], "with_the_defect": [{"charge": "+7", "net_spin_moment_mu_B": 0, "Fermi levels at which our DFT code's HSE06 has it lowest of the charges that stayed at the defect, in eV over the valence edge of amorphous InGa₃Zn₂O₈ where that layer comes nearest, in a gap of 2.86 eV": [0.0], "place": "1.4 Å into the amorphous InGa₃Zn₂O₈ from interface 1", "new_bonds_angstrom": {"Ga8–O70": 1.82, "Ga8–O106": 1.86, "Ga12–O130": 2.19, "Ga12–O259": 1.9, "Ga18–O103": 1.85, "In31–O75": 2.09, "In31–O90": 2.13, "In31–O237": 2.32, "In31–O241": 2.38, "Ga39–O72": 2.04, "In40–O268": 2.08, "Zn44–O264": 1.96, "Zn46–O136": 2.21, "Zn56–O127": 1.96, "Zn56–O140": 2.15, "Zn56–O242": 2.01, "Zn57–O68": 2.21, "Zn57–O232": 2.02, "Zn60–O95": 2.0, "Zn60–O126": 1.99, "Zn60–O263": 1.95, "O73–Al151": 1.97, "O83–C271": 1.28, "O97–Al187": 2.04, "O98–Al182": 2.17, "O117–Al149": 1.87, "O117–H272": 1.0, "O130–Al168": 1.91, "O130–C271": 1.26, "O139–Al141": 2.1, "Al147–O233": 1.73, "Al150–O236": 1.96, "Al168–O250": 1.9, "O204–C271": 1.28}, "broken_bonds_angstrom": {"Ga6–O258": 2.9, "Ga8–O204": 3.15, "Ga12–O103": 4.3, "Ga25–O117": 4.11, "In31–O70": 4.19, "In31–O106": 5.25, "In31–O117": 3.28, "In31–O130": 7.49, "In40–O78": 3.48, "In40–O130": 5.04, "Zn44–O83": 4.89, "Zn46–O77": 2.58, "Zn56–O75": 3.74, "Zn56–O90": 4.1, "Zn57–O127": 3.26, "Zn57–O242": 3.25, "Zn60–O129": 2.83, "Zn60–O140": 3.06, "O82–Al171": 2.67, "O83–Al168": 3.99, "O106–Al179": 3.22, "O130–Al149": 4.35, "Al147–O259": 3.29, "Al151–O233": 2.37, "Al172–O240": 2.47, "Al180–O268": 3.2}, "atoms_with_a_hole": [{"atom": "C271", "which": "added", "place": "0.4 Å into the amorphous InGa₃Zn₂O₈ from interface 1", "bonds_angstrom": {"O130": 1.261, "O83": 1.281, "O204": 1.283}, "bond_angles_degrees": [117, 121, 122], "iao_charge": 0.76}, {"atom": "O117", "which": "bonded to the added H", "place": "1.8 Å into the amorphous InGa₃Zn₂O₈ from interface 1", "bonds_angstrom": {"H272": 1.002, "Ga8": 1.866, "Al149": 1.869}, "bond_angles_degrees": [110, 113, 118], "iao_charge": -0.73, "O 1s shift, eV": {"HSE06": 3.28, "r²SCAN": 3.23, "PBEsol": 3.0}, "parts_of_PBEsol's_shift_eV": {"initial_state": 2.08, "final_state": 0.92}, "change_eV": {"HSE06": 3.68, "r²SCAN": 3.62, "PBEsol": 3.37}, "parts_of_PBEsol's_change_eV": {"initial_state": 2.44, "final_state": 0.93}}, {"atom": "Ga8", "which": "2.2 Å from the defect's centre", "place": "1.9 Å into the amorphous InGa₃Zn₂O₈ from interface 1", "bonds_angstrom": {"O70": 1.82, "O106": 1.859, "O117": 1.866, "O83": 1.915}, "iao_charge": 1.19, "Ga 2p shift, eV": {"HSE06": 2.42, "r²SCAN": 2.35, "PBEsol": 2.21}, "parts_of_PBEsol's_shift_eV": {"initial_state": 2.21, "final_state": 0.0}, "change_eV": {"HSE06": 2.86, "r²SCAN": 2.76, "PBEsol": 2.6}, "parts_of_PBEsol's_change_eV": {"initial_state": 2.68, "final_state": -0.08}}, {"atom": "Zn44", "which": "4.7 Å from the defect's centre", "place": "1.3 Å into the amorphous InGa₃Zn₂O₈ from interface 1", "bonds_angstrom": {"O74": 1.85, "O193": 1.901, "O264": 1.963}, "bond_angles_degrees": [93, 122, 145], "iao_charge": 1.52, "Zn 2p shift, eV": {"HSE06": 1.78, "r²SCAN": 1.73, "PBEsol": 1.66}, "parts_of_PBEsol's_shift_eV": {"initial_state": 1.67, "final_state": -0.01}, "change_eV": {"HSE06": 1.41, "r²SCAN": 1.38, "PBEsol": 1.32}, "parts_of_PBEsol's_change_eV": {"initial_state": 1.43, "final_state": -0.11}}], "near_atoms_angstrom": {"O204": [0.42, 0.01, 1.39], "C271": [0.21, -1.18, 0.98], "H272": [-0.21, 1.19, -0.98], "O83": [-0.67, -1.44, 0.08], "O117": [-1.03, 1.25, -0.41], "Ga8": [-2.08, -0.28, -0.48], "Al149": [-0.58, 1.94, 1.27], "O78": [1.14, 1.14, -1.98], "O130": [0.82, -2.17, 1.47], "O218": [-0.13, -1.29, -2.74], "Ga30": [0.14, 0.43, -3.32], "Al172": [0.71, 0.33, 3.31], "O105": [-0.08, 3.54, 0.72], "O229": [-1.17, -0.17, 3.43], "Ga25": [-2.38, -1.3, 2.52], "O206": [-1.5, 1.3, -3.37], "O225": [-1.86, -3.0, 2.08], "O61": [1.78, -1.02, 3.56], "Al168": [1.55, -2.7, 3.15], "Zn44": [4.15, -2.3, 0.15]}, "PBEsol's initial-state changes of the near atoms' lines, with no hole, eV": {"O204 1s": 3.62, "O83 1s": 3.39, "O117 1s": 2.44, "Ga8 2p": 2.68, "Al149 2p": 2.39, "O78 1s": 0.7, "O130 1s": 3.25, "O218 1s": 0.63, "Ga30 2p": 0.56, "Al172 2p": 2.09, "O105 1s": 1.73, "O229 1s": 2.25, "Ga25 2p": 1.66, "O206 1s": 0.93, "O225 1s": 1.58, "O61 1s": 1.63, "Al168 2p": 1.66}}], "agreement_of_the_functionals_on_the_changes": {"margin": 0.1, "all methods": {"on_each_atom's_sign": {"agree": 3, "disagree": 0}, "on_each_pair's_order": {"agree": 3, "disagree": 0}}, "r²SCAN against HSE06": {"on_each_atom's_sign": {"agree": 3, "disagree": 0}, "on_each_pair's_order": {"agree": 3, "disagree": 0}, "mean_difference": -0.0633, "mean_absolute_difference_as_percent_of_the_mean_size": 2.4, "mean_absolute_difference_in_changes_between_atoms_as_percent_of_their_mean_size": 3.1}, "PBEsol against HSE06": {"on_each_atom's_sign": {"agree": 3, "disagree": 0}, "on_each_pair's_order": {"agree": 3, "disagree": 0}, "mean_difference": -0.22, "mean_absolute_difference_as_percent_of_the_mean_size": 8.3, "mean_absolute_difference_in_changes_between_atoms_as_percent_of_their_mean_size": 9.7}}, "median minutes for one hole on 32 CPUs, with each functional starting from the last one's orbitals": {"PBEsol": 9.1, "r²SCAN": 5.5, "HSE06": 67.3}, "run_times": ["single points of the ground state in VASP, in PBEsol, then r²SCAN, then HSE06, 2 runs (270 to 271 atoms): 5,805 to 6,343 s each on 32 vCPUs (AMD EPYC, Intel Xeon).", "single points with a core hole in VASP, in PBEsol, then r²SCAN, then HSE06, 19 runs (270 to 271 atoms): 3,975 to 15,639 s each on 32 vCPUs (AMD EPYC, Intel Xeon)."]}